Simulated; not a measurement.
{"formula": "CaPdF4", "space_group": "P2_1/c", "property": "band gap", "method": {"name": "HSE06, without phonons or spin–orbit coupling", "program": "dft", "known_error": "In our one test on a magnet of a 4d or 5d metal HSE06's gap was about 2 eV wider than the measured one, and in 44 magnetic insulators of 3d metals it missed by 0.7 eV on average."}, "notes": ["Excitations within a partly filled d shell can absorb light far below this gap.", "Coordinates of k are in the reciprocal axes of the conventional cell.", "The remaining notes are on the crystal's structure and ground state.", "r²SCAN can choose the wrong magnetic order, or give one to a crystal that really has none."], "caution": "The crystal's structure or ground state is in some doubt; see the notes after the results.", "structure": {"cell": {"a": 5.403, "b": 5.481, "c": 5.494, "beta": 92.23}, "sites": [["Ca", "2a", 0, 0, 0], ["Pd", "2d", 0.5, 0, 0.5], ["F", "4e", 0.1683, 0.1639, 0.3461], ["F", "4e", 0.3308, 0.6839, 0.3079]], "relaxed_in": "r²SCAN", "starting_structure": "a calculated one from the Alexandria database"}, "values": {"band_gap_eV": 3.89, "gap_type": "indirect", "valence_top_at": "zone-boundary point k = (0, 0.5, 0.5)", "conduction_bottom_at": "zone-boundary point k = (0, 0, 0.5)", "least_direct_gap_eV": 3.92, "least_direct_gap_at": "zone-boundary point k = (0, 0.5, 0.5)"}, "ground_state": {"method": "r²SCAN", "program": "dft", "energy_above_hull_meV_per_atom": 37, "band_gap_eV": 2.07, "magnetic_order": "antiferromagnetic"}, "notes_on_the_results": {"notes": ["The remaining notes are on the crystal's structure and ground state.", "Another structure of this formula, one from the Materials Project in space group I4/mcm, lies 29 meV per atom below the crystal."]}, "run_times": {"this_property": ["HSE06 single point with band energies (12 atoms, 54 k-points, bands at 6 k-points, spin-polarised): 26 s on 16 vCPUs (AMD EPYC)."]}}